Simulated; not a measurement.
{"formula": "WSe2", "space_group": "P6_3/mmc", "property": "a dopant's or impurity's charge states, levels and formation energy", "of": {"defect": "Pd on W's site"}, "series": ["Guests on W's site in WSe2 (P6_3/mmc)", "Pd on W's site in different crystals"], "results": {"r²SCAN+rVV10": {"method": {"name": "r²SCAN+rVV10 supercell at one k-point, searched from several starting structures in PBEsol, corrected for its size, and set against HSE06's band edges, with the energies of the states that are stable or nearly so from a larger supercell of 114 atoms at four k-points", "program": "VASP 6.6.1 for the supercells and the alignment of the band edges, and our DFT code for the host's permittivities, gap in HSE06 and competing phases, with our own scripts for the search, the relaxations and the size correction", "known_error": "As it's run here, against 33 measured levels of 4d and 5d metals on a site (21 in Si or Ge), this method was 0.18 eV off on average, or 14% of the gap (35% at worst), and mostly too high, where guessing mid-gap is 26% off. Any that it didn't find in the gap (5) count as at its edge. That passed our mark. The tests of the method as it's run here weren't blind: the calculation, and our rules for which values count, were refined after results on those cases had been seen, though nothing was fitted to them. Formation energies were checked only for 8 interstitial 3d metals in Si, and were 0.43 eV (16%) from measured ones on average, and mostly too low.", "formation_energies": "They are VASP's, all raised by 0.02 eV, which is our DFT code's difference from it on single points at a charge of −1, each with its own elements. That is because VASP's PAW files here are lighter."}, "values": {"host_band_gap_in_HSE06_eV": 1.5, "stable_charges": [1, 0, -1, -2], "transition_levels": [{"charges": "+1/0", "above_valence_band_eV": 0.3, "below_conduction_band_eV": 1.2}, {"charges": "0/-1", "above_valence_band_eV": 0.75, "below_conduction_band_eV": 0.75}, {"charges": "-1/-2", "above_valence_band_eV": 1.28, "below_conduction_band_eV": 0.22}], "formation_energy_with_fermi_level_at_valence_band_top_eV": {"+1": 2.49, "0": 2.79, "-1": 3.54, "-2": 4.83, "-3": 6.48}, "formation_energy_with_fermi_level_in_mid_gap_eV": 2.79, "growth_for_these_energies": {"favours_the_defect": "most", "chemical_potentials_from_elements_at_0_K_eV": {"Pd": -0.55, "W": -1.41}, "in_equilibrium_with": ["solid PdSe₂ (structure by analogy)"]}, "unpaired_electrons": {"+1": null, "0": null, "-1": 1, "-2": null}, "capture_of_a_carrier": {"check_of_the_relaxation_energy": {"method": "r²SCAN+rVV10 in VASP, on its own structures, corrected for each cell's size", "in_the_first_supercell_at_one_k_point_eV": 0.05, "in_114_atoms_with_four_k_points_eV": 0.04}, "charge_before": 0, "captures": "electron", "zero_phonon_line_eV": 0.76, "relaxation_energy_eV": 0.05, "mean_phonon_energy_meV": null, "huang_rhys_factor": null, "classical_barrier_to_nonradiative_capture_eV": null, "emission_peak_if_radiative_eV": 0.7, "emission_width_at_300_K_eV": 0.12}}, "bader_charges": {"method": "Bader's partition of r²SCAN+rVV10's density in our DFT code, on VASP's structures and spins, in units of e. They are usually much smaller than formal charges.", "by_the_cell's_charge": {"+1": {"guest": 0.13, "atom_that_it_replaces": 1.18, "nearest_neighbours": [{"element": "W", "count": 1, "mean_charge": 1.24, "in_the_perfect_crystal": 1.18}, {"element": "Se", "count": 5, "mean_charge": -0.4, "in_the_perfect_crystal": -0.59}]}, "0": {"guest": 0.12, "atom_that_it_replaces": 1.18, "nearest_neighbours": [{"element": "W", "count": 2, "mean_charge": 1.25, "in_the_perfect_crystal": 1.17}, {"element": "Se", "count": 5, "mean_charge": -0.44, "in_the_perfect_crystal": -0.59}]}, "−1": {"guest": 0.12, "atom_that_it_replaces": 1.18, "nearest_neighbours": [{"element": "W", "count": 2, "mean_charge": 1.23, "in_the_perfect_crystal": 1.18}, {"element": "Se", "count": 5, "mean_charge": -0.48, "in_the_perfect_crystal": -0.59}]}, "−2": {"guest": 0.12, "atom_that_it_replaces": 1.18, "nearest_neighbours": [{"element": "W", "count": 2, "mean_charge": 1.2, "in_the_perfect_crystal": 1.18}, {"element": "Se", "count": 5, "mean_charge": -0.52, "in_the_perfect_crystal": -0.59}]}}}, "second_code": {"method": "Our DFT code repeated the stable states in r²SCAN+rVV10 as single points on VASP's structures and spins, with its own PAW files and its own energies of the elements. It then searched each for a lower electronic state, with the spin free and the atoms held. The structures, the band edges, any change in a larger supercell and any hydrogen-like estimate are taken from the first calculation, so those aren't checked.", "levels_above_valence_band": {"(+1/0)": {"VASP_eV": 0.3, "dft_eV": 0.31, "difference_as_percent_of_the_gap": 0.7}, "(0/−1)": {"VASP_eV": 0.75, "dft_eV": 0.75, "difference_as_percent_of_the_gap": 0.0}, "(−1/−2)": {"VASP_eV": 1.28, "dft_eV": 1.29, "difference_as_percent_of_the_gap": 0.5}}, "formation_energy_from_the_elements_in_mid_gap": {"VASP_eV": 3.63, "dft_eV": 3.66, "difference_as_percent": 0.6}, "search_by_charge": {"+1": "It found no state more than 0.05 eV lower.", "0": "It found no state more than 0.05 eV lower.", "−1": "It found no state more than 0.05 eV lower.", "−2": "It found no state more than 0.05 eV lower."}}, "g0w0": {"method": "Our DFT code ran G₀W₀ from r²SCAN, without spin–orbit coupling, on the host's own cell, with a k-mesh of 5×5×2, and on the defect's closed shells, with the supercell's 54 sites and one k-point. A closed shell's quasiparticle gives the level with the atoms held, and our own code corrects that for the cell's size, taking its charge as a point. It also adds the change that treating the layers as dielectric slabs makes to r²SCAN+rVV10's level in that cell. VASP's energy of the relaxation that follows is added where an electron leaves, and subtracted where one arrives. A level that takes several electrons at once is the mean of its steps. These levels weren't converged in the cell's size or checked against measurements, and a d or f level can depend strongly on the functional from which G₀W₀ starts.", "host's_gap_eV": 1.48, "levels": {"(+1/0)": {"r²SCAN+rVV10's_level_as_percent_of_HSE06's_gap": 20, "G₀W₀'s_level_above_its_valence_band_eV": 0.29, "as_percent_of_its_gap": 20, "steps": [{"from_charge": 0, "to_charge": 1, "G₀W₀'s_level_with_the_atoms_held_eV": 0.17, "r²SCAN+rVV10's_relaxation_energy_eV": 0.12, "change_in_a_larger_supercell_eV": 0.01}]}, "(0/−1)": {"r²SCAN+rVV10's_level_as_percent_of_HSE06's_gap": 50, "G₀W₀'s_level_above_its_valence_band_eV": 0.68, "as_percent_of_its_gap": 46, "steps": [{"from_charge": 0, "to_charge": -1, "G₀W₀'s_level_with_the_atoms_held_eV": 0.81, "r²SCAN+rVV10's_relaxation_energy_eV": 0.05, "change_in_a_larger_supercell_eV": -0.07}]}, "(−1/−2)": {"r²SCAN+rVV10's_level_as_percent_of_HSE06's_gap": 85, "G₀W₀'s_level_above_its_valence_band_eV": 1.4, "as_percent_of_its_gap": 94, "steps": [{"from_charge": -2, "to_charge": -1, "G₀W₀'s_level_with_the_atoms_held_eV": 1.34, "r²SCAN+rVV10's_relaxation_energy_eV": 0.04, "change_in_a_larger_supercell_eV": 0.02}]}}}}, "HSE06": {"method": {"name": "HSE06 supercell at one k-point, with the atoms relaxed from where r²SCAN+rVV10 left them after a search in PBEsol, and corrected for its size, with r²SCAN+rVV10's changes of energy in a larger supercell of 114 atoms at four k-points", "program": "Our DFT code, after the semilocal runs in VASP 6.6.1, with our own scripts for the search, the relaxations and the size correction", "known_error": "As it's run here, against 33 measured levels of 4d and 5d metals on a site (21 in Si or Ge), this method was 0.12 eV off on average, or 10% of the gap (32% at worst), and mostly too high, where guessing mid-gap is 26% off. Any that it didn't find in the gap (6) count as at its edge. That passed our mark. The tests of the method as it's run here weren't blind: the calculation, and our rules for which values count, were refined after results on those cases had been seen, though nothing was fitted to them."}, "values": {"host_band_gap_eV": 1.51, "stable_charges": [1, 0, -1, -2], "transition_levels": [{"charges": "+1/0", "above_valence_band_eV": 0.28, "below_conduction_band_eV": 1.23}, {"charges": "0/-1", "above_valence_band_eV": 0.68, "below_conduction_band_eV": 0.84}, {"charges": "-1/-2", "above_valence_band_eV": 1.23, "below_conduction_band_eV": 0.28}], "capture_of_a_carrier": {"check_of_the_relaxation_energy": {"method": "r²SCAN+rVV10 in VASP, on its own structures, corrected for each cell's size", "in_the_first_supercell_at_one_k_point_eV": 0.05, "in_114_atoms_with_four_k_points_eV": 0.04}, "charge_before": 0, "captures": "electron", "zero_phonon_line_eV": 0.84, "relaxation_energy_eV": 0.07, "mean_phonon_energy_meV": null, "huang_rhys_factor": null, "classical_barrier_to_nonradiative_capture_eV": null, "emission_peak_if_radiative_eV": 0.77, "emission_width_at_300_K_eV": 0.14}}}, "DD-RSH-CAM": {"method": {"name": "DD-RSH-CAM supercell at one k-point, with the atoms relaxed from where r²SCAN+rVV10 left them after a search in PBEsol, and corrected for its size, with r²SCAN+rVV10's changes of energy in a larger supercell of 114 atoms at four k-points", "program": "Our DFT code, after the semilocal runs in VASP 6.6.1, with our own scripts for the search, the relaxations and the size correction", "known_error": "As it's run here, against 31 measured levels of 4d and 5d metals on a site (21 in Si or Ge), this method was 0.17 eV off on average, or 13% of the gap (32% at worst), and mostly too high, where guessing mid-gap is 25% off. Any that it didn't find in the gap (6) count as at its edge. That passed our mark. It gave no value for 2 more. The tests of the method as it's run here weren't blind: the calculation, and our rules for which values count, were refined after results on those cases had been seen, though nothing was fitted to them."}, "values": {"host_band_gap_eV": 1.51, "stable_charges": [1, 0, -1, -2], "transition_levels": [{"charges": "+1/0", "above_valence_band_eV": 0.3, "below_conduction_band_eV": 1.21}, {"charges": "0/-1", "above_valence_band_eV": 0.69, "below_conduction_band_eV": 0.81}, {"charges": "-1/-2", "above_valence_band_eV": 1.25, "below_conduction_band_eV": 0.26}], "capture_of_a_carrier": {"check_of_the_relaxation_energy": {"method": "r²SCAN+rVV10 in VASP, on its own structures, corrected for each cell's size", "in_the_first_supercell_at_one_k_point_eV": 0.05, "in_114_atoms_with_four_k_points_eV": 0.04}, "charge_before": 0, "captures": "electron", "zero_phonon_line_eV": 0.81, "relaxation_energy_eV": 0.06, "mean_phonon_energy_meV": null, "huang_rhys_factor": null, "classical_barrier_to_nonradiative_capture_eV": null, "emission_peak_if_radiative_eV": 0.75, "emission_width_at_300_K_eV": 0.13}}}}, "formation_energy_from_the_elements_in_mid_gap": {"about": "The guest comes from its element at 0 K, and any atom that it replaces returns to its own, so no compound limits their chemical potentials. The Fermi level is in the middle of HSE06's gap, and each method has its own lowest charge there. The elements have r²SCAN's structures and magnetic orders in each method, but for weak moments and moves worth under 0.05 eV, and any change that r²SCAN found in a larger supercell is added in each. Unless it's noted otherwise, the r²SCAN and rev-vdW-DF2 values are VASP's, shifted by our DFT code's difference from it on single points in r²SCAN. The HSE06 value comes from the same code and supercells as its levels, with no dispersion forces. The rev-vdW-DF2 value comes from single points in VASP on r²SCAN's structures and spins, at each charge within 0.5 eV of the lowest in r²SCAN. HSE06's and rev-vdW-DF2's formation energies haven't been checked against measurements. The charge in mid-gap is −1 in r²SCAN+rVV10, −1 in HSE06, 0 in rev-vdW-DF2. HSE06's value rests on elemental Pd and W, and a hybrid is poorly suited to a metal with partly filled d bands.", "r²SCAN+rVV10": {"program": "VASP, shifted towards our DFT code", "charge": -1, "energy_eV": 3.66}, "HSE06": {"program": "our DFT code", "charge": -1, "energy_eV": 3.64, "by_charge_with_fermi_level_at_valence_band_top_eV": {"+1": 3.44, "0": 3.72, "−1": 4.4, "−2": 5.63}}, "rev-vdW-DF2": {"program": "VASP, shifted towards our DFT code", "charge": 0, "energy_eV": 3.49}, "agreement": {"on_the_sign": "they agree", "spread_eV": 0.17, "spread_as_percent_of_the_mean_size": 5}}, "explaining_quantities": {"about": "These are for the first supercell, and the charges that came out stable, except those whose energy is only an estimate. Each functional relaxes from the last one's structure, and stops once it's predicted to gain under 8 meV more (16 in r²SCAN, after its first step), so distances may be a few hundredths of an Å off its own minimum, or still the last one's. One k-point can split bonds that should be equal, by as much as 6% for a soft centre in a narrow gap, and so a splitting of that size doesn't show a real distortion. A guest's move off its site may be false too. Orbitals are Kohn–Sham ones at the supercell's one k-point, which misses the band edges, and count from that functional's own valence-band top with no correction for the cell's charge, so they aren't transition levels. The nearest atoms needn't all be bonded.", "host_band_edges_on_r²SCAN+rVV10's_structure_with_the_mean_potentials_aligned": {"r²SCAN+rVV10": {"valence_band_top_eV": 0.0, "conduction_band_bottom_eV": 1.12}, "HSE06": {"valence_band_top_eV": -0.2, "conduction_band_bottom_eV": 1.3}}, "host_static_permittivity_in_r²SCAN_principal_values": [6.3, 14.6, 14.6], "r²SCAN+rVV10": {"moments_and_shares": "within VASP's atomic spheres", "nearest_atoms_of_the_replaced_atom_Å": {"Se": [2.52, 2.52, 2.53, 2.53, 2.53, 2.53]}, "by_charge": {"+1": {"is_settled": false, "nearest_atoms_Å": {"Se": [2.43, 2.43, 2.48, 2.49, 2.66], "W": [2.93, 2.97]}, "guest_off_its_site_Å": 0.53, "largest_move_of_a_host_atom_Å": 0.27, "the_cell's_moment_μB": 1, "moment_on_the_guest_μB": 0.05, "highest_filled_orbital": {"eV": -0.25, "percent_on_the_guest": 4}, "lowest_empty_orbital": {"eV": 0.08, "percent_on_the_guest": 8}}, "0": {"is_settled": false, "no_atom_moved_in_this_functional": true, "nearest_atoms_Å": {"Se": [2.42, 2.45, 2.45, 2.48, 2.68], "W": [2.9, 2.9]}, "guest_off_its_site_Å": 0.58, "largest_move_of_a_host_atom_Å": 0.24, "the_cell's_moment_μB": 0, "highest_filled_orbital": {"eV": 0.02, "percent_on_the_guest": 6}, "lowest_empty_orbital": {"eV": 0.49, "percent_on_the_guest": 6}}, "-1": {"no_atom_moved_in_this_functional": true, "nearest_atoms_Å": {"Se": [2.41, 2.43, 2.45, 2.46, 2.72], "W": [2.87, 2.87]}, "guest_off_its_site_Å": 0.63, "largest_move_of_a_host_atom_Å": 0.23, "the_cell's_moment_μB": 1, "moment_on_the_guest_μB": 0.04, "highest_filled_orbital": {"eV": 0.6, "percent_on_the_guest": 6}, "lowest_empty_orbital": {"eV": 0.89, "percent_on_the_guest": 6}}, "-2": {"is_settled": false, "no_atom_moved_in_this_functional": true, "nearest_atoms_Å": {"Se": [2.42, 2.43, 2.44, 2.45, 2.95], "W": [2.83, 2.84]}, "guest_off_its_site_Å": 0.66, "largest_move_of_a_host_atom_Å": 0.16, "the_cell's_moment_μB": 0, "highest_filled_orbital": {"eV": 0.95, "percent_on_the_guest": 5}, "lowest_empty_orbital": {"eV": 1.33, "percent_on_the_guest": 14}}}}, "HSE06": {"moments_and_shares": "Hirshfeld's and Voronoi's, in our DFT code", "nearest_atoms_of_the_replaced_atom_Å": {"Se": [2.52, 2.52, 2.52, 2.52, 2.52, 2.52]}, "by_charge": {"+1": {"nearest_atoms_Å": {"Se": [2.42, 2.42, 2.47, 2.48, 2.67], "W": [2.93, 2.97]}, "guest_off_its_site_Å": 0.53, "largest_move_of_a_host_atom_Å": 0.27, "the_cell's_moment_μB": 1, "moment_on_the_guest_μB": 0.05, "highest_filled_orbital": {"eV": -0.31, "percent_on_the_guest": 1}, "lowest_empty_orbital": {"eV": 0.39, "percent_on_the_guest": 6}}, "0": {"nearest_atoms_Å": {"Se": [2.4, 2.44, 2.45, 2.47, 2.68], "W": [2.91, 2.91]}, "guest_off_its_site_Å": 0.58, "largest_move_of_a_host_atom_Å": 0.24, "the_cell's_moment_μB": 0, "highest_filled_orbital": {"eV": -0.02, "percent_on_the_guest": 4}, "lowest_empty_orbital": {"eV": 0.84, "percent_on_the_guest": 5}}, "-1": {"nearest_atoms_Å": {"Se": [2.41, 2.42, 2.44, 2.45, 2.73], "W": [2.88, 2.88]}, "guest_off_its_site_Å": 0.62, "largest_move_of_a_host_atom_Å": 0.22, "the_cell's_moment_μB": 1, "moment_on_the_guest_μB": 0.04, "highest_filled_orbital": {"eV": 0.58, "percent_on_the_guest": 5}, "lowest_empty_orbital": {"eV": 1.3, "percent_on_the_guest": 4}}, "-2": {"nearest_atoms_Å": {"Se": [2.41, 2.41, 2.43, 2.43, 2.96], "W": [2.84, 2.85]}, "guest_off_its_site_Å": 0.65, "largest_move_of_a_host_atom_Å": 0.16, "the_cell's_moment_μB": 0, "highest_filled_orbital": {"eV": 0.99, "percent_on_the_guest": 4}, "lowest_empty_orbital": {"eV": 1.79, "percent_on_the_guest": 9}}}}, "DD-RSH-CAM": {"moments_and_shares": "Hirshfeld's and Voronoi's, in our DFT code", "nearest_atoms_of_the_replaced_atom_Å": {"Se": [2.52, 2.52, 2.52, 2.52, 2.52, 2.52]}, "by_charge": {"+1": {"nearest_atoms_Å": {"Se": [2.42, 2.42, 2.47, 2.48, 2.68], "W": [2.93, 2.97]}, "guest_off_its_site_Å": 0.53, "largest_move_of_a_host_atom_Å": 0.27, "the_cell's_moment_μB": 1, "moment_on_the_guest_μB": 0.05, "highest_filled_orbital": {"eV": -0.29, "percent_on_the_guest": 2}, "lowest_empty_orbital": {"eV": 0.44, "percent_on_the_guest": 6}}, "0": {"nearest_atoms_Å": {"Se": [2.41, 2.44, 2.45, 2.47, 2.69], "W": [2.91, 2.91]}, "guest_off_its_site_Å": 0.58, "largest_move_of_a_host_atom_Å": 0.24, "the_cell's_moment_μB": 0, "highest_filled_orbital": {"eV": 0.0, "percent_on_the_guest": 4}, "lowest_empty_orbital": {"eV": 0.86, "percent_on_the_guest": 4}}, "-1": {"nearest_atoms_Å": {"Se": [2.41, 2.43, 2.44, 2.45, 2.74], "W": [2.88, 2.88]}, "guest_off_its_site_Å": 0.61, "largest_move_of_a_host_atom_Å": 0.22, "the_cell's_moment_μB": 1, "moment_on_the_guest_μB": 0.04, "highest_filled_orbital": {"eV": 0.57, "percent_on_the_guest": 4}, "lowest_empty_orbital": {"eV": 1.29, "percent_on_the_guest": 4}}, "-2": {"nearest_atoms_Å": {"Se": [2.41, 2.41, 2.44, 2.44, 2.96], "W": [2.84, 2.86]}, "guest_off_its_site_Å": 0.65, "largest_move_of_a_host_atom_Å": 0.15, "the_cell's_moment_μB": 0, "highest_filled_orbital": {"eV": 0.96, "percent_on_the_guest": 4}, "lowest_empty_orbital": {"eV": 1.76, "percent_on_the_guest": 9}}}}}, "structure": {"host": {"relaxed_in": "r²SCAN+rVV10", "relaxed_by": "our DFT code", "cell": {"a": 3.3, "c": 13.151}, "sites": [["W", "2c", "1/3", "2/3", 0.25], ["Se", "4f", "1/3", "2/3", 0.6234]], "starting_structure": "a measured one from the Crystallography Open Database"}, "defect_in_r²SCAN+rVV10": {"supercell_vectors_Å": [[9.9, 0.0, 0.0], [4.95, 8.574, 0.0], [0.0, 0.0, 13.151]], "the_16_nearest_atoms_from_the_guest_by_charge_Å": {"+1, not settled": [["Se", 1.75, -0.6, 1.58], ["Se", -1.84, -0.48, 1.52], ["Se", -1.71, -0.37, -1.76], ["Se", 1.62, -0.51, -1.82], ["Se", -0.14, 2.32, 1.3], ["W", 1.64, -2.42, -0.17], ["W", -1.79, -2.37, -0.18], ["W", 3.24, 0.42, -0.19], ["Se", -0.14, 2.58, -2.02], ["W", -3.47, 0.52, -0.19], ["Se", -0.1, -3.34, 1.46], ["W", 1.48, 3.38, -0.3], ["Se", -0.09, -3.29, -1.83], ["W", -1.81, 3.4, -0.28], ["Se", 3.13, 2.38, 1.41], ["Se", 3.17, 2.36, -1.87]], "0, not settled": [["Se", -1.27, -1.38, 1.52], ["Se", -1.13, -1.32, -1.72], ["Se", 0.49, 1.83, 1.56], ["Se", 0.52, 1.68, -1.75], ["Se", 2.01, -1.21, 1.28], ["W", -2.87, -0.36, -0.15], ["W", -1.15, 2.66, -0.14], ["Se", 2.24, -1.38, -1.98], ["W", 2.17, 2.72, -0.16], ["W", -1.25, -3.32, -0.16], ["Se", -2.82, 1.6, 1.48], ["Se", -2.78, 1.59, -1.79], ["W", 3.79, -0.35, -0.24], ["W", 2.14, -3.24, -0.28], ["Se", 3.74, 1.56, 1.45], ["Se", 0.51, -4.12, 1.46]], "-1": [["Se", -1.83, -0.36, 1.53], ["Se", -1.71, -0.27, -1.71], ["Se", 1.83, -0.42, 1.56], ["Se", 1.72, -0.32, -1.74], ["Se", -0.04, 2.39, 1.31], ["W", -1.76, -2.26, -0.14], ["W", 1.75, -2.27, -0.13], ["Se", -0.05, 2.63, -1.95], ["W", 3.44, 0.59, -0.15], ["Se", -0.01, -3.18, 1.49], ["W", -3.48, 0.64, -0.15], ["Se", -0.01, -3.14, -1.78], ["W", 1.62, 3.51, -0.23], ["W", -1.72, 3.51, -0.24], ["Se", 3.25, 2.53, 1.46], ["Se", -3.32, 2.56, 1.48]], "-2, not settled": [["Se", -1.79, -0.28, 1.61], ["Se", -1.76, -0.26, -1.65], ["Se", 1.8, -0.31, 1.62], ["Se", 1.77, -0.29, -1.66], ["W", -1.75, -2.22, -0.03], ["W", 1.78, -2.21, -0.03], ["Se", -0.03, 2.5, 1.56], ["Se", -0.03, 2.55, -1.7], ["Se", 0.01, -3.1, 1.6], ["Se", 0.01, -3.09, -1.67], ["W", 3.45, 0.69, -0.03], ["W", -3.46, 0.72, -0.03], ["W", 1.66, 3.53, -0.05], ["W", -1.7, 3.56, -0.05], ["Se", 3.3, 2.6, 1.62], ["Se", -3.32, 2.61, 1.63]]}}}, "notes": {"on all the methods": ["Charges from +2 to −4 were calculated, in a supercell of 54 atoms whose images lie 9.9 Å apart. There, at one mean-value k-point, away from Γ, VASP relaxed 112 defect structures with PBEsol, and then, with r²SCAN+rVV10, the best at each charge that the defect held. A relaxation stops, often at its first step in the second functional, once it is predicted to gain under 4 meV more in the first or 8 meV in the second (16 after its first step), and that gain is counted. One that runs out of steps may have up to 50 meV left. The size correction (after Kumagai and Oba) uses a static permittivity of 6.4 to 14.6 by axis. That correction takes the crystal as uniform, and served for the search's comparisons of sites, structures and spins in PBEsol and r²SCAN+rVV10, and for relaxation energies. For the formation energies and levels it was then replaced, in each functional and supercell, by a like correction for a Gaussian charge in a stack of dielectric slabs, one for each layer, with 0.7 Å of vacuum between them and the same overall permittivities. That includes a dipole across the nearest gap between layers, whose size was matched to the far atoms' potentials. None of the tests against measurements used the slabs. Of the structures in PBEsol, 72 began from random distortions, at charges of +2, +1, 0, −1, −2 and −3. Where PBEsol left other forms near the best there, the lowest few were relaxed in r²SCAN+rVV10 too. Last, four in PBEsol began from the best structure of a nearby charge. That stage found no clearly lower state that is counted. Since the first supercell's size can decide between close structures, nine more of them, at charges of +1, 0, −1, −2 and −3, were relaxed in r²SCAN+rVV10 in a larger one too. No clearly lower state came of that.", "Only the nearest neighbours are listed, so longer bonds may be left out.", "Every value leaves out spin–orbit coupling, which in r²SCAN+rVV10 narrows the host's gap by 0.08 eV (7%).", "The host was relaxed with its symmetry kept. On a coarser k-mesh that both codes took, VASP's gap with the supercell's PAW files differs from our DFT code's in HSE06 by +0.019 eV (+1.3%), and in DD-RSH-CAM by +0.040 eV (+2.7%).", "DD-RSH-CAM's share of exact exchange comes from the electronic permittivity in r²SCAN, and wasn't made self-consistent. Fitted to the screening in the random-phase approximation on r²SCAN's bands, its inverse range is 1.36 Å⁻¹.", "The search can still miss a lower structure. In 91 settled defects of a random sample, twelve further random starting structures at each charge that they held lowered the least energy at some Fermi level by over 0.1 eV in 11, in r²SCAN's first supercell. The median of those falls was 0.4 eV (17% of the gap), and the largest 1.9 eV. Counting unstable charges too, 27 of 424 states fell by over 0.1 eV. This record's values include no such further random structures.", "To scale any error here, 0.1 eV is 6.7% of this crystal's gap in HSE06. The tests and other runs of ours that the methods' notes cite mostly used earlier builds of the programs."], "on r²SCAN+rVV10": ["Aligned by the mean electrostatic potential, HSE06's valence-band top lies 0.20 eV below r²SCAN+rVV10's, and its conduction-band bottom 0.18 eV above r²SCAN+rVV10's, whose gap is 1.12 eV with the supercell's settings. Unless it is said below, a deep level stays put while those edges move, so its depth changes by that edge's shift.", "With r²SCAN+rVV10, VASP also relaxed the states that are stable or nearly so in a larger supercell, of 114 atoms whose images lie 14.4 Å apart, and corrected them likewise. That changed their energies by +0.22 eV at +1, +0.23 eV at 0, +0.15 eV at −1, +0.17 eV at −2 and −0.01 eV at −3. In that cell they and the perfect crystal were last relaxed with four k-points in place of one, which by itself changed their energies by up to 0.06 eV. One more state was run in that cell, but at a charge of +2, a filled level lies too near an empty one there to be sure that it holds its electrons, so its energy is less sure. The results include those changes, while the structures and the relaxation that follows a capture are the first cell's. Any other charge takes the change of the nearest one that was repeated. Counting from the valence-band top, the first cell alone gave (+1/0) at 0.30 eV; (0/−1) at 0.82 eV; (−1/−2) at 1.27 eV. A still larger cell might move the formation energy by up to as much again, either way.", "At a charge of −2, it has 5 Se at 2.42 to 2.95 Å and 2 W at 2.84 Å, where W had 6 Se at 2.53 Å (of which 1 Se is now 3.07 Å away), and lies 0.7 Å off the site. At a charge of −1, with one unpaired electron and 66% of the atoms' spin on three W, it has 5 Se at 2.41 to 2.72 Å and 2 W at 2.87 Å, where W had 6 Se at 2.53 Å (of which 1 Se is now 3.27 Å away), and lies 0.6 Å off the site. At a charge of 0, it has 5 Se at 2.42 to 2.68 Å and 2 W at 2.90 Å, where W had 6 Se at 2.53 Å (of which 1 Se is now 3.29 Å away), and lies 0.6 Å off the site. At a charge of +1, with one unpaired electron and 66% of the atoms' spin on two W, it has 5 Se at 2.43 to 2.66 Å and 1 W at 2.93 Å, where W had 6 Se at 2.53 Å (of which 1 Se is now 3.28 Å away), and lies 0.5 Å off the site.", "At a charge of 0 the defect can capture an electron from the conduction-band bottom, which frees 0.76 eV. The atoms then move, by 1.3 amu^½ Å in mass-weighted distance, and give 0.05 eV to phonons, so the emission peaks at 0.70 eV. They relax too little within the cell for the phonons' energy to be told from noise, but by a classical estimate the band is 0.12 eV wide at half its height at 300 K. As it came, that energy is 16 meV, for a Huang–Rhys factor of 3.3, which is only for information. The two states' parabolas cross 2.3 eV up, which is the classical barrier to capture without light. Any error in HSE06's gap passes into these energies. This isn't the light of a transition within Pd's own d or f shells, which wasn't calculated. With so little relaxation the barrier can't be told from noise either. In our tests of an earlier version of this method in GaN, emission peaks were 0.15 to 0.9 eV too low, or 4 to 26% of its gap.", "Each layer's mean position in its plane was held, since in a supercell one defect can make whole layers slide, as it couldn't in a large crystal. Where Pd has a partly filled d or f shell, its levels are less sure, since r²SCAN misplaces such a shell. The spin isn't settled, since in the first supercell, with three unpaired electrons the charge of +1 lies only about 0.11 eV higher than with one; and with two unpaired electrons the charge of 0 lies only about 0.08 eV higher than with none; and with two unpaired electrons the charge of −2 lies only about 0.11 eV higher than with none. That near the conduction-band bottom, and at so high a charge, (−1/−2) may not lie in the gap at all, given the error of the correction for the cell's size.", "These numbers aren't settled, and are only for information. With the Fermi level at the valence-band top, the formation energy came out at 8.99 eV at a charge of −4.", "The chemical potentials rest on energies at 0 K in r²SCAN+rVV10, by our DFT code, of the elements, the host and any competing phases, each relaxed within its symmetry and searched for lower magnetic states in small cells. Those phases were picked from lists of known and predicted crystals by earlier calculations and learned potentials' estimates, so one may have been missed. Unmeasured cells that seem to be only the host with a little of the guest weren't counted.", "The formation energy depends only on the difference between the two chemical potentials, and other pairs may give the same."], "on HSE06": ["Our DFT code then relaxed the perfect cell and eleven of the defect's structures in HSE06, on the same lattice but without dispersion forces. The perfect cell's atoms moved by up to 0.01 Å, which gained 0.03 eV, and the defect's structures were given the same moves beforehand. The valence-band top and the gap of 1.51 eV are HSE06's by our DFT code for the crystal's own cell, whose atoms were relaxed likewise, but on a k-mesh and with its symmetry kept. That widened the gap by 0.01 eV.", "At each structure's end our DFT code searched for a lower electronic state, with the net spin free. The atoms were held in that search, so it can miss a state that is lower only once they have moved. For the states that count it found none more than 0.03 eV lower.", "With r²SCAN+rVV10, VASP also relaxed the states that are stable or nearly so in a larger supercell, of 114 atoms whose images lie 14.4 Å apart, and corrected them likewise. That changed their energies by +0.22 eV at +1, +0.23 eV at 0, +0.15 eV at −1, +0.17 eV at −2 and −0.01 eV at −3. In that cell they and the perfect crystal were last relaxed with four k-points in place of one, which by itself changed their energies by up to 0.06 eV. One more state was run in that cell, but at a charge of +2, a filled level lies too near an empty one there to be sure that it holds its electrons, so its energy is less sure. HSE06 wasn't run in that cell, and its energies at those charges are given the same changes. Any other charge takes the change of the nearest one that was repeated.", "As the Fermi level rises through the gap, the defect's charge goes from +1 to 0, then −1, then −2. (+1/0) lies 0.28 eV above the valence-band top and 1.23 eV below the conduction-band bottom. (0/−1) lies 0.68 eV above the valence-band top and 0.84 eV below the conduction-band bottom. (−1/−2) lies 1.23 eV above the valence-band top and 0.28 eV below the conduction-band bottom.", "Counting from the valence-band top, the study from r²SCAN+rVV10's energies, in HSE06's gap of 1.50 eV on r²SCAN's structure, has (+1/0) at 0.30 eV; (0/−1) at 0.75 eV; (−1/−2) at 1.28 eV.", "At a charge of −2, it has 4 Se at 2.41 to 2.43 Å and 2 W at 2.85 Å, where W had 6 Se at 2.52 Å (of which 2 Se are now 2.96 to 3.08 Å away), and lies 0.7 Å off the site. At a charge of −1, with one unpaired electron and 63% of the atoms' spin on three W, it has 5 Se at 2.41 to 2.73 Å and 2 W at 2.88 Å, where W had 6 Se at 2.52 Å (of which 1 Se is now 3.27 Å away), and lies 0.6 Å off the site. At a charge of 0, it has 5 Se at 2.40 to 2.68 Å and 2 W at 2.91 Å, where W had 6 Se at 2.52 Å (of which 1 Se is now 3.29 Å away), and lies 0.6 Å off the site. At a charge of +1, with one unpaired electron and 61% of the atoms' spin on two W, it has 5 Se at 2.42 to 2.67 Å and 1 W at 2.93 Å, where W had 6 Se at 2.52 Å (of which 1 Se is now 3.28 Å away), and lies 0.5 Å off the site.", "The defect's own relaxation in HSE06 gained 0.01 eV at +2, 0.01 eV at +1, 0.01 eV at 0, 0.01 eV at −1, 0.01 eV at −2, 0.01 eV at −3 and 0.02 eV at −4.", "At a charge of 0 the defect can capture an electron from the conduction-band bottom, which frees 0.84 eV. The atoms then move, by 1.4 amu^½ Å in mass-weighted distance, and give 0.07 eV to phonons, so the emission peaks at 0.77 eV. They relax too little within the cell for the phonons' energy to be told from noise, but by a classical estimate the band is 0.14 eV wide at half its height at 300 K. As it came, that energy is 14 meV, for a Huang–Rhys factor of 4.7, which is only for information. The two states' parabolas cross 2.3 eV up, which is the classical barrier to capture without light. Any error in HSE06's gap passes into these energies. This isn't the light of a transition within Pd's own d or f shells, which wasn't calculated. With so little relaxation the barrier can't be told from noise either. This hybrid's light, as it's calculated here, wasn't checked against measurement.", "Each layer's mean position in its plane was held, since in a supercell one defect can make whole layers slide, as it couldn't in a large crystal. Where Pd has a partly filled d or f shell, its levels are less sure, since its starting structures and spins come from semilocal functionals, and a hybrid too can misplace such a shell. That near the conduction-band bottom, and at so high a charge, (−1/−2) may not lie in the gap at all, given the error of the correction for the cell's size."], "on DD-RSH-CAM": ["Our DFT code then relaxed the perfect cell and eleven of the defect's structures in DD-RSH-CAM, on the same lattice but without dispersion forces. The perfect cell's atoms moved by up to 0.01 Å, which gained 0.02 eV, and the defect's structures were given the same moves beforehand. The valence-band top and the gap of 1.51 eV are DD-RSH-CAM's by our DFT code for the crystal's own cell, whose atoms were relaxed likewise, but on a k-mesh and with its symmetry kept. That widened the gap by 0.01 eV. DD-RSH-CAM's share of exact exchange falls from 100% at short range to 8% at long range, which is the inverse of the crystal's electronic permittivity, and is half way between at 0.4 Å. Where a band edge is made of d levels whose shell isn't full, DD-RSH-CAM's gap can be far too wide: by 1 to 3 eV in the monoxides from MnO to NiO (Liu et al., 2020, J. Phys.: Condens. Matter 32, 015502). In our tests it is 0.7 eV too wide in TiO₂, whose shell is empty, and in LiCoO₂, whose cobalt has no moment, it is 6.5 eV where HSE06 gives 4.2.", "At each structure's end our DFT code searched for a lower electronic state, with the net spin free. The atoms were held in that search, so it can miss a state that is lower only once they have moved. For the states that count it found none more than 0.03 eV lower.", "With r²SCAN+rVV10, VASP also relaxed the states that are stable or nearly so in a larger supercell, of 114 atoms whose images lie 14.4 Å apart, and corrected them likewise. That changed their energies by +0.22 eV at +1, +0.23 eV at 0, +0.15 eV at −1, +0.17 eV at −2 and −0.01 eV at −3. In that cell they and the perfect crystal were last relaxed with four k-points in place of one, which by itself changed their energies by up to 0.06 eV. One more state was run in that cell, but at a charge of +2, a filled level lies too near an empty one there to be sure that it holds its electrons, so its energy is less sure. DD-RSH-CAM wasn't run in that cell, and its energies at those charges are given the same changes. Any other charge takes the change of the nearest one that was repeated.", "As the Fermi level rises through the gap, the defect's charge goes from +1 to 0, then −1, then −2. (+1/0) lies 0.30 eV above the valence-band top and 1.21 eV below the conduction-band bottom. (0/−1) lies 0.69 eV above the valence-band top and 0.81 eV below the conduction-band bottom. (−1/−2) lies 1.25 eV above the valence-band top and 0.26 eV below the conduction-band bottom.", "Counting from the valence-band top, the study from r²SCAN+rVV10's energies, in HSE06's gap of 1.5 eV, has (+1/0) at 0.30 eV; (0/−1) at 0.75 eV; (−1/−2) at 1.28 eV. That puts (+1/0) 1.20 eV, (0/−1) 0.76 eV and (−1/−2) 0.22 eV below HSE06's conduction-band bottom.", "At a charge of −2, it has 4 Se at 2.41 to 2.44 Å and 2 W at 2.85 Å, where W had 6 Se at 2.52 Å (of which 2 Se are now 2.96 to 3.07 Å away), and lies 0.6 Å off the site. At a charge of −1, with one unpaired electron and 62% of the atoms' spin on three W, it has 5 Se at 2.41 to 2.74 Å and 2 W at 2.88 Å, where W had 6 Se at 2.52 Å (of which 1 Se is now 3.26 Å away), and lies 0.6 Å off the site. At a charge of 0, it has 5 Se at 2.41 to 2.69 Å and 2 W at 2.91 Å, where W had 6 Se at 2.52 Å (of which 1 Se is now 3.29 Å away), and lies 0.6 Å off the site. At a charge of +1, with one unpaired electron and 61% of the atoms' spin on two W, it has 5 Se at 2.42 to 2.68 Å and 1 W at 2.93 Å, where W had 6 Se at 2.52 Å (of which 1 Se is now 3.28 Å away), and lies 0.5 Å off the site.", "The defect's own relaxation in DD-RSH-CAM gained 0.01 eV at +2, 0.01 eV at +1, 0.01 eV at 0, 0.01 eV at −1, 0.01 eV at −2, 0.01 eV at −3 and 0.01 eV at −4.", "At a charge of 0 the defect can capture an electron from the conduction-band bottom, which frees 0.81 eV. The atoms then move, by 1.4 amu^½ Å in mass-weighted distance, and give 0.06 eV to phonons, so the emission peaks at 0.75 eV. They relax too little within the cell for the phonons' energy to be told from noise, but by a classical estimate the band is 0.13 eV wide at half its height at 300 K. As it came, that energy is 14 meV, for a Huang–Rhys factor of 4.6, which is only for information. The two states' parabolas cross 2.2 eV up, which is the classical barrier to capture without light. Any error in DD-RSH-CAM's gap passes into these energies. This isn't the light of a transition within Pd's own d or f shells, which wasn't calculated. With so little relaxation the barrier can't be told from noise either. This hybrid's light, as it's calculated here, wasn't checked against measurement.", "Each layer's mean position in its plane was held, since in a supercell one defect can make whole layers slide, as it couldn't in a large crystal. Where Pd has a partly filled d or f shell, its levels are less sure, since its starting structures and spins come from semilocal functionals, and a hybrid too can misplace such a shell. That near the conduction-band bottom, and at so high a charge, (−1/−2) may not lie in the gap at all, given the error of the correction for the cell's size."]}, "run_times": ["HSE06 single point, with a search for lower states, in our DFT code, 2 runs (54 atoms): 324 to 1,181 s each on 8 vCPUs (AMD EPYC, Intel Xeon).", "HSE06 relaxation, with a search for lower states, in our DFT code, 13 runs (54 atoms): 204 to 2,302 s each on 8 vCPUs (AMD EPYC, Intel Xeon).", "HSE06 band edges of the host in our DFT code, 2 runs (6 atoms): 7 to 9 s each on 16 vCPUs (AMD EPYC).", "HSE06 relaxation of the host's own cell in our DFT code (6 atoms): 26 s on 8 vCPUs (Intel Xeon).", "DD-RSH-CAM single point, with a search for lower states, in our DFT code, 2 runs (54 atoms): 507 to 555 s each on 8 vCPUs (AMD EPYC).", "DD-RSH-CAM relaxation, with a search for lower states, in our DFT code, 10 runs (54 atoms): 276 to 2,476 s each on 8 vCPUs (AMD EPYC, Intel Xeon).", "DD-RSH-CAM band edges of the host in our DFT code, 2 runs (6 atoms): 6 to 12 s each on 16 vCPUs (AMD EPYC).", "DD-RSH-CAM relaxation of the host's own cell in our DFT code (6 atoms): 17 s on 8 vCPUs (Intel Xeon).", "DD-RSH-CAM relaxation, with a search for lower states, in our DFT code, 3 runs (54 atoms): 52 to 58 s each on one H200.", "HSE06 single point of a reference in our DFT code, 2 runs (1 atoms): 12 to 29 s each on 8 vCPUs (AMD EPYC, Intel Xeon).", "r²SCAN+rVV10 single point, with a search for lower states, in our DFT code, 5 runs (54 atoms): 97 to 150 s each on 8 vCPUs (AMD EPYC).", "r²SCAN+rVV10 single point of a reference in our DFT code, 2 runs (1 atoms): 3 to 4 s each on 8 vCPUs (AMD EPYC).", "G₀W₀ of the host in our DFT code (6 atoms): 12 s on 16 vCPUs (AMD EPYC).", "G₀W₀ of a doped supercell in our DFT code, 2 runs (54 atoms): 63 to 68 s each on 16 vCPUs (AMD EPYC)."]}